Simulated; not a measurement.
{"formula": "Cs5AuBi2", "space_group": "R-3m", "property": "relaxed structure and formation energy", "method": {"name": "r²SCAN+rVV10", "program": "our DFT code"}, "notes": ["A learned potential took the relaxation's first steps, and DFT finished it. No distortion of lower symmetry was looked for, except any that an order of spins or orbitals brings, so the crystal may be unstable against one.", "The values with spin–orbit coupling rest on a further run, with no atom moved. All the others leave it out. In our tests on six compounds, our DFT code and VASP differed by 0.01 eV per atom on average in the coupling's effect on the formation energy.", "The hull is built from a list of measured and predicted phases of these elements, in the same method. Most of those were relaxed by a learned potential and then loosely by DFT, which in a few left the potential's cell as it was.", "In our tests the cohesive energies of 22 transition metals missed by 0.4 eV per atom on average, and a compound carries its elements' errors in proportion.", "Without spin–orbit coupling, which lowers free atoms of Tl, Pb, Bi and Po, the cohesive energy is too high.", "A label such as Cs1 counts that element's sites, in the structure's order.", "The formation energy is relative to bcc Cs, fcc Au and rhombohedral Bi.", "Our list of phases has no other structure of this formula, so none was compared.", "Without spin–orbit coupling, the gap in r²SCAN+rVV10 of a compound of Pb, Bi or Po can be far wider than the real one, as it is in PbTe and Bi₂Te₃.", "With spin–orbit coupling a gap in r²SCAN+rVV10 is usually too narrow, so it needn't be nearer the real one than the gap without."], "values": {"formation_energy_eV_per_atom": -0.557, "energy_above_hull_meV_per_atom": 0, "cohesive_energy_eV_per_atom": 2.16, "band_gap_eV": 0.93, "gap_is_direct": false, "least_direct_gap_eV": 1.44, "density_g_per_cm3": 5.77, "volume_Å3_per_atom": 46.02, "magnetic_order": "none", "formation_energy_with_spin_orbit_eV_per_atom": -0.543, "band_gap_with_spin_orbit_eV": 0.74, "least_direct_gap_with_spin_orbit_eV": 1.06, "dimensions_of_bonding": 3, "is_polar": false, "nearest_neighbours_Å": {"Au–Bi": 2.73, "Cs–Au": 3.82, "Cs–Bi": 3.83, "Cs–Cs": 4.03}, "neighbours": {"Cs1": "8 Cs (6 at 4.03 and 2 at 4.27 Å) and 6 Bi at 4.41 Å", "Cs2": "3 Au at 3.82 Å, 8 Cs at 4.07 to 4.65 Å and 3 Bi at 4.20 Å", "Cs3": "4 Bi (3 at 3.83 and 1 at 3.84 Å) and 7 Cs (3 at 4.03, 1 at 4.38 and 3 at 4.65 Å)", "Au": "2 Bi at 2.73 Å (180° apart) and 6 Cs at 3.82 Å", "Bi": "1 Au at 2.73 Å and 10 Cs at 3.83 to 4.41 Å [3 more Cs at 5.15 Å]"}, "lowest_mixture_of_other_formulas": [{"formula": "Cs3Bi", "space_group": "Fm-3m", "share_of_atoms": 0.5, "formation_energy_eV_per_atom": -0.538, "structure_is_from": "the Materials Project"}, {"formula": "Cs2AuBi", "space_group": "Cmcm", "share_of_atoms": 0.5, "formation_energy_eV_per_atom": -0.536, "structure_is_by_analogy": true}], "energy_above_that_mixture_meV_per_atom": -20}, "structure": {"cell": {"a": 6.472, "c": 30.444}, "sites": [["Cs", "3a", 0, 0, 0], ["Cs", "6c", 0, 0, 0.1402], ["Cs", "6c", 0, 0, 0.2841], ["Au", "3b", 0, 0, 0.5], ["Bi", "6c", 0, 0, 0.4103]], "relaxed_in": "r²SCAN+rVV10", "before_relaxation": {"source": "a calculated one from the Alexandria database", "space_group": "R-3m", "cell": {"a": 6.636, "c": 31.311}, "sites": [["Cs", "3a", 0, 0, 0], ["Cs", "6c", 0, 0, 0.1369], ["Cs", "6c", 0, 0, 0.2836], ["Au", "3b", 0, 0, 0.5], ["Bi", "6c", 0, 0, 0.411]]}}, "notes_on_the_results": {"notes": ["The relaxed crystal is itself among the listed phases, one from Alexandria.", "No moments survive from a start with parallel spins.", "The band gap is indirect, from the zone-boundary point k = (0.5, 0, 0.5) to Γ. The least direct gap lies at Γ. Here k is in the reciprocal axes of the conventional cell."], "on_the_method": {"known_error": "On compounds with a large volume per atom in our tests, it missed measured formation enthalpies by 0.06 eV per atom and volumes by 1.7% on average. Its competing phases and elements may have used any of our builds. Put on one zero, their energies agreed within 0.13 meV per atom in nine of ten, but about one magnetic run in fifty ended in another state."}}, "run_times": {"relaxation_and_ground_state": ["The learned potential PET-MAD, first guess at the structure, which DFT may not use (8 atoms): 12 s on 4 vCPUs (Intel Xeon).", "Our DFT code, r²SCAN+rVV10 single point, 2 runs (8 atoms): 9 s (32 k-points) and 12 s (36 k-points, spin-polarised) on 4 vCPUs (Intel Xeon).", "Our DFT code, r²SCAN+rVV10 relaxation (8 atoms, 49 k-points, 6 steps): 20 s on 4 vCPUs (Intel Xeon).", "Our DFT code, r²SCAN+rVV10 relaxation (8 atoms, 108 k-points, 2 steps): 6 s on 16 vCPUs (AMD EPYC).", "Our DFT code, r²SCAN+rVV10 single point with band energies (8 atoms, 64 k-points, bands at 57 k-points): 6 s on 16 vCPUs (AMD EPYC).", "Our DFT code, r²SCAN+rVV10 single point with band energies, 2 runs (8 atoms, 64 k-points): 18 s (bands at 37 k-points) and 29 s (bands at 21 k-points) on 4 vCPUs (Intel Xeon).", "Our DFT code, r²SCAN+rVV10+SOC single point with band energies, 2 runs (8 atoms, 32 k-points): 9 s (with a search for the band edges over many further k-points) and 12 s (bands at 8 k-points) on 16 vCPUs (Intel Xeon).", "Together these used 15 vCPU-minutes."]}}